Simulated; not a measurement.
{"formula": "Rb3LuV2O8", "space_group": "P-3m1", "property": "band gap", "method": {"name": "HSE06, without phonons or spin–orbit coupling, but for the values that name the coupling", "program": "dft"}, "notes": ["HSE06's band edges were sought on its k-mesh, at points where the ground state's bands lie at or near their edges, and where its own levels pointed to a narrower gap. So a place that symmetry doesn't fix is usually taken from those bands, and is only rough.", "Coordinates of k are in the reciprocal axes of the conventional cell."], "structure": {"cell": {"a": 5.946, "c": 7.829}, "sites": [["Rb", "1a", 0, 0, 0], ["Rb", "2d", "1/3", "2/3", 0.2988], ["Lu", "1b", 0, 0, 0.5], ["V", "2d", "1/3", "2/3", 0.7392], ["O", "2d", "1/3", "2/3", 0.9497], ["O", "6i", 0.1744, 0.8256, 0.6648]], "relaxed_in": "r²SCAN", "starting_structure": "a calculated one, made by putting other elements into a structure from the Materials Project or the Crystallography Open Database and relaxing it with the learned potential PET-OMat"}, "values": {"band_gap_eV": 4.99, "gap_type": "indirect", "valence_top_at": "M", "conduction_bottom_at": "Γ", "least_direct_gap_eV": 5.12, "least_direct_gap_at": "near k = (0.06, 0, 0.11)", "band_gap_with_spin_orbit_eV": 4.94}, "ground_state": {"method": "r²SCAN", "program": "dft", "energy_above_hull_meV_per_atom": 0, "band_gap_eV": 3.81, "magnetic_order": "none"}, "notes_on_the_results": {"notes": ["The gap with spin–orbit coupling is HSE06's, less the 0.05 eV that the coupling takes from the gap in r²SCAN on this structure."], "on_the_method": {"known_error": "In our tests on 35 oxides of early transition metals to which it gave over 4 eV, HSE06's gap was always wider than the measured one, mostly an edge of absorption, by 1.0 eV on average."}}, "run_times": {"this_property": ["HSE06 single point with band energies (14 atoms, 36 k-points, bands at 4 k-points): 17 s on 16 vCPUs (Intel Xeon).", "r²SCAN+SOC single point with band energies (14 atoms, 36 k-points, with a search for the band edges over many further k-points): 13 s on 16 vCPUs (Intel Xeon).", "Together these used 8.0 vCPU-minutes.", "Of these, the runs added for a study of the band edges with spin–orbit coupling (methods run: r²SCAN+SOC) used 3.5 vCPU-minutes.", "A calculation may also rest on runs that weren't added for it."]}}